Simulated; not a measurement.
{"formula": "Hf4PdAl", "space_group": "I422", "property": "orbital make-up of the electronic states", "method": {"name": "r²SCAN, with Löwdin's projections of the states", "program": "our DFT code", "known_error": "In our tests on 61 crystals, our DFT code and VASP agreed within 0.05 eV on a centre and 1 point on a share nine times in ten, but another choice of orbitals often changes a share by 10 to 60% of itself, and typically moves a centre by 0.1 eV, or by 0.3 for an early metal's d and 0.7 for a metal's p."}, "notes": ["Our DFT code projects the states on free atoms' orbitals, made orthogonal by Löwdin's method, and our own script averages over energy, so counts and shares are approximate.", "A shell's centre is the mean energy of the middle 80% of its filled states, over all its element's atoms, and its marks are the means around their 10% and 90% points. Its count includes its share of the bonds, so a formally empty shell has one too.", "Energies are from the Fermi level, and states are counted down to −12 eV, or −17 for Hf 5d and Al 3p. A shell may have gaps between its marks, so its centre is a mean and needn't be a level. Weight in a distant band can pull a mark far out, and the centre too.", "Densities of states are of both spins, and are converged to about 5%, except beside narrow peaks and in dips. Those at the Fermi level are averaged over about 0.1 eV, so beside a steep edge they take in its tail.", "The rest of the states lies in shells that aren't named, such as most elements' outer s, or in no orbital, as between the atoms. Most metals' empty p shells aren't projected on, so their neighbours' counts and shares take in part of that weight.", "These states are calculated without spin–orbit coupling, which would split Hf 5d."], "values": {"filled_shells": {"Hf 5d": {"electrons_per_atom": 3.0, "centre_eV": -1.55, "lower_mark_eV": -4.5, "upper_mark_eV": -0.3}, "Pd 4d": {"electrons_per_atom": 9.1, "centre_eV": -4.25, "lower_mark_eV": -4.9, "upper_mark_eV": -2.7}, "Al 3p": {"electrons_per_atom": 2.5, "centre_eV": -2.6, "lower_mark_eV": -5.1, "upper_mark_eV": -0.5}}, "states_at_the_fermi_level_per_eV_per_atom": 0.97, "mean_states_per_eV_per_atom_in_ranges_from_the_fermi_level": {"−1.5 to 0 eV": 1.1, "−0.3 to 0 eV": 0.73, "0 to 0.3 eV": 1.16, "0 to 1.5 eV": 0.76}, "shares_at_the_fermi_level_percent": {"Hf 5d": 80, "Al 3p": 6, "Pd 4d": 4, "the rest": 10}, "states_at_the_fermi_level_per_eV_per_atom_of_its_element": {"Hf 5d": 1.16, "Pd 4d": 0.25, "Al 3p": 0.33}}, "structure": {"cell": {"a": 6.773, "c": 5.176}, "sites": [["Hf", "8j", 0.3462, 0.8462, 0.25], ["Pd", "2a", 0, 0, 0], ["Al", "2b", 0, 0, 0.5]], "relaxed_in": "r²SCAN", "starting_structure": "a calculated one from the Alexandria database"}, "ground_state": {"method": "r²SCAN", "program": "our DFT code", "energy_above_hull_meV_per_atom": 67, "magnetic_order": "none"}, "notes_on_the_results": {"notes": ["Within 1.5 eV of the Fermi level the density of states, per eV and atom and averaged over about 0.1 eV, is highest (1.63) at −0.65 eV. It stays above half of that from −1.33 to −0.28 eV. Within 1.5 eV of the Fermi level it is lowest (0.36) at +0.90 eV."]}, "run_times": {"this_property": ["Our DFT code, r²SCAN single point with density of states (6 atoms, 9×9×9 k-mesh, 16×16×16 k-mesh for the density of states): 26 s on 16 vCPUs (AMD EPYC)."]}}